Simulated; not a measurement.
{"formula": "Sr2Sb2O5", "space_group": "Pnma", "property": "spin–orbit splittings at the band edges", "method": {"name": "r²SCAN with spin–orbit coupling", "program": "dft", "known_error": "In our tests on 11 semiconductors with no atom heavier than tellurium, r²SCAN's split-off energies were typically 5% under the measured ones (in Carrier and Wei, arXiv:cond-mat/0403409), while its gaps are usually too narrow, and its spin splittings have had only one test against measurement (Sakano et al., arXiv:1205.3005)."}, "notes": ["The bands, and so the gap, were made self-consistent with spin–orbit coupling, with no atom moved.", "The crystal has an inversion, which with time reversal keeps every level twofold, so no band's spins are split.", "Coordinates of k are in the reciprocal axes of the conventional cell.", "The remaining notes are on the crystal's structure and ground state.", "The gap in r²SCAN is typically 20 to 30% too narrow, by our tests."], "values": {"r²SCAN_gap_without_the_coupling_eV": 2.57, "r²SCAN_gap_with_the_coupling_eV": 2.57, "valence_top_at": "Γ", "conduction_bottom_at": "near k = (0, 0.29, 0)", "valence_spin_splitting_meV": 0, "valence_spin_splitting_coefficient_α_eV_Å": 0, "conduction_spin_splitting_meV": 0, "conduction_spin_splitting_coefficient_α_eV_Å": 0}, "structure": {"cell": {"a": 14.174, "b": 6.091, "c": 7.637}, "sites": [["Sr", "4c", 0.0616, 0.25, 0.1245], ["Sr", "4c", 0.0702, 0.25, 0.6261], ["Sb", "4c", 0.3154, 0.25, 0.3777], ["Sb", "4c", 0.3207, 0.25, 0.8765], ["O", "4c", 0.2724, 0.25, 0.6286], ["O", "8d", 0.0864, 0.5181, 0.3693], ["O", "8d", 0.0915, 0.5183, 0.8806]], "relaxed_in": "r²SCAN", "starting_structure": "a guess, made by putting other elements into another crystal's structure, and relaxing or resizing it with learned potentials"}, "ground_state": {"method": "r²SCAN", "program": "dft", "energy_above_hull_meV_per_atom": 0, "magnetic_order": "none"}, "notes_on_the_results": {"notes": ["Without the coupling, neither edge is a threefold level that lies clear of the other bands, so no split-off energy is given."]}, "run_times": {"this_property": ["r²SCAN+SOC single point with band energies (36 atoms, 18 k-points, with a search for the band edges over many further k-points): 38 s on 16 vCPUs (AMD EPYC)."]}}